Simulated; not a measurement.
{"formula": "CaMgPd5P2", "space_group": "P4/mmm", "property": "optical response and colour of a metal", "method": {"name": "r²SCAN", "program": "dft", "known_error": "In our tests on 21 metals, its reflectance near 633 nm missed the measured one by 4 percentage points in the median, but by 19 to 28 in copper, TiN and AuAl₂, and in an earlier test by 38 in VN."}, "notes": ["The spectrum is that of independent particles, without local fields or spin–orbit coupling. The free electrons' damping isn't calculated, but taken as 0.1 eV. The transitions between bands are smeared by 0.1 eV, and their lifetimes, which would smooth peaks and dips, are left out.", "A reflectance is a flat surface's at normal incidence, and the colour is that of its mirror reflection in daylight. They and ε are means over polarisations. The film is free-standing and has that mean ε, and the sunlight is AM1.5G. The sphere is far smaller than the wavelength, and a value for a range is a mean over photon energy.", "The lowest plasmon is taken as the first energy at which ε₁ rises through zero with an ε₂ under 2, or under 5 if that zero is sharp. The strongest peak of energy loss can lie far higher. Over 8 eV ε₁ often grazes zero, so the plasmon can be many eV wide, and another zero could have counted. Its energy hasn't been tested against measurement."], "values": {"unscreened_plasma_energy_of_free_electrons_eV": 3.21, "least_unscreened_plasma_energy_over_polarisations_eV": 3.12, "polarisation_of_plasmon_and_onset": "none, as they are those of the mean ε", "lowest_plasmon_eV": 13.4, "interband_onset_eV": null, "reflectance_percent": {"450 nm": 57, "550 nm": 62, "633 nm": 67, "650 nm": 67}, "permittivity_at_633_nm": {"ε1": -12, "ε2": 25}, "interband_ε2": {"0.5 eV": 40, "0.75 eV": 43, "1 eV": 44, "1.25 eV": 39, "1.5 eV": 33, "2 eV": 23, "3 eV": 8.5, "5 eV": 4.4}, "plasmonic_quality_−ε1/ε2_at_633_nm": 0.48, "colour_CIELAB": {"L*": 83, "a*": 1, "b*": 5, "C*": 6}, "sunlight_absorbed_by_an_opaque_piece_percent": 38, "daylight_through_a_10_nm_film_percent": 24, "width_of_hyperbolic_range_eV": 0.0, "absorption_of_a_small_sphere_in_water_um2_per_um3": {"400 to 700 nm": 19, "700 to 1350 nm": 3.9}, "mean_interband_ε2_from_800_to_2500_nm": 40}, "structure": {"cell": {"a": 4.08, "c": 8.522}, "sites": [["Ca", "1a", 0, 0, 0], ["Mg", "1b", 0, 0, 0.5], ["Pd", "1d", 0.5, 0.5, 0.5], ["Pd", "4i", 0, 0.5, 0.2735], ["P", "2h", 0.5, 0.5, 0.1277]], "relaxed_in": "r²SCAN", "starting_structure": "a guess, made by putting other elements into another crystal's structure, and relaxing or resizing it with learned potentials"}, "ground_state": {"method": "r²SCAN", "program": "dft", "energy_above_hull_meV_per_atom": 0, "magnetic_order": "none"}, "notes_on_the_results": {"notes": ["The free electrons' plasma energy is 3.21 eV (3.1 across c and 3.4 along c). The mean ε₁ first rises through zero at 0.45 eV, but with an ε₂ of 52 that is too damped to count as a plasmon. The lowest zero that is sharp, or has little loss, is the plasmon at 13.40 eV.", "Up to 8 eV, the mean ε₂ of the transitions between bands has a local peak of 43 at 0.9 eV. It is already over 1 at 0.3 eV, the lowest energy that is looked at, so no onset is given. A clear window, in which it stays under 1 just above the plasmon, is looked for only where the plasmon lies under 5 eV.", "At 633 nm, depending on the polarisation, it reflects 64% across c and 72% along c, a contrast of 7 points by the unrounded values.", "The absorption of a small sphere of it in water has no strong, clear peak between 0.5 and 5 eV, but rises to 68 μm² per μm³ by 5 eV. The sphere's plasmon needs ε₁ near −3.5 and a small ε₂.", "From 4.70 eV to 4.95 eV, ε₁ is negative for one polarisation and positive for another, and that is the widest of several such stretches. But to count as hyperbolic it has to be larger in size than ε₂ in both, and no such range is 0.05 eV wide. Within that stretch it comes nearest at 4.80 eV, where ε is −0.49 + 4.8i across c and 0.41 + 3.9i along c."]}, "run_times": {"this_property": ["r²SCAN single point with independent-particle optics (9 atoms, 432 k-points, 135 bands, k·p interpolation between the k-points): 99 s on 4 vCPUs (AMD EPYC)."]}}